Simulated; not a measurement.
{"series": "Permittivity and gap: perovskite SrTiO₃ with n times 1 Ba for Sr, with its cations in a quasi-random order, as a (001) film clamped to the lattice of SrMoO₃", "what_changes": "the share", "about": "These values are gathered from the members' own records, and the series may have further members that aren't given here. A pair of members is compared in the methods that have both. The methods disagree on it if two put it in opposite orders, each by more than any stated margin, and it's otherwise too close to tell if one is within that margin. Signs are counted likewise. A percentage is null where the mean size is within the margin. Agreement between methods doesn't show that they're right.", "quantities": [{"quantity": "1000 over the static permittivity normal to the film", "methods_and_checks": [{"for": ["n = 0"], "about": "DFT in VASP at 0 K, in small ordered cells, from structures that the learned potential PET-MAD proposed. Each functional has its own relaxations. A ferroelectric cell's permittivity is that of one frozen domain. So a dopant or strain that makes it more polar can lower it here, and yet raise it at room temperature, by bringing the Curie point nearer. No such permittivity has a check against measurements. Of the checks against measurements that bear on such cells, r²SCAN+rVV10 passed 2 and missed 3, as the members' records say. Undoped SrTiO₃ is slightly ferroelectric here in r²SCAN+rVV10 and PBEsol, but not in the LDA, so a change that undoes this can raise its permittivity. The real crystal isn't polar even when cold, because of its ions' quantum motion, which is left out here."}, {"for": ["n = 1 in 4 formula units, Sr₃BaTi₄O₁₂", "n = 4 in 8 formula units, Sr₄Ba₄Ti₈O₂₄"], "about": "DFT in VASP at 0 K, in small ordered cells, from structures that the learned potential PET-MAD proposed. Each functional has its own relaxations. A ferroelectric cell's permittivity is that of one frozen domain. So a dopant or strain that makes it more polar can lower it here, and yet raise it at room temperature, by bringing the Curie point nearer. No such permittivity has a check against measurements. Of the checks against measurements that bear on such cells, r²SCAN+rVV10 passed 2 and missed 4, as the members' records say. It missed the check of changes with doping and alloying. A doped cell is one arrangement in one shape of cell, either of which can decide the sign of a change. Undoped SrTiO₃ is slightly ferroelectric here in r²SCAN+rVV10 and PBEsol, but not in the LDA, so a change that undoes this can raise its permittivity. The real crystal isn't polar even when cold, because of its ions' quantum motion, which is left out here."}], "members": [{"member": "n = 0", "note": "By formal charges, its ions' shifts give a polarisation in µC/cm² of 21.8 in r²SCAN+rVV10, 23 in PBEsol and 20.4 in the LDA. Its own record lists a doubt.", "r²SCAN+rVV10": 8.5, "PBEsol": 6.9, "LDA": 9.5}, {"member": "n = 1 in 4 formula units, Sr₃BaTi₄O₁₂", "note": "By formal charges, its ions' shifts give a polarisation in µC/cm² of 19.6 in r²SCAN+rVV10, 20.7 in PBEsol and 17.8 in the LDA. Its own record lists a doubt.", "r²SCAN+rVV10": 4.2, "PBEsol": 3.4, "LDA": 5.8}, {"member": "n = 4 in 8 formula units, Sr₄Ba₄Ti₈O₂₄", "note": "As the cell repeats, its added Ba atoms form an endless network of sites under 4 Å apart. By formal charges, its ions' shifts give a polarisation in µC/cm² of 18.5 in r²SCAN+rVV10, 19.2 in PBEsol and 14.9 in the LDA. Its own record lists a doubt.", "r²SCAN+rVV10": 4.6, "PBEsol": 4.5, "LDA": 1.7}], "agreement": {"margin": 0.3, "all methods": {"on_each_member's_sign": {"agree": 3, "disagree": 0}, "on_each_pair's_order": {"agree": 2, "disagree": 1}}, "PBEsol against r²SCAN+rVV10": {"on_each_member's_sign": {"agree": 3, "disagree": 0}, "on_each_pair's_order": {"agree": 3, "disagree": 0}, "mean_difference": -0.833, "mean_absolute_difference_as_percent_of_the_mean_size": 14.5, "mean_absolute_difference_in_changes_between_members_as_percent_of_their_mean_size": 34.9}, "LDA against r²SCAN+rVV10": {"on_each_member's_sign": {"agree": 3, "disagree": 0}, "on_each_pair's_order": {"agree": 2, "disagree": 1}, "mean_difference": -0.1, "mean_absolute_difference_as_percent_of_the_mean_size": 31.8, "mean_absolute_difference_in_changes_between_members_as_percent_of_their_mean_size": 104.7}}}, {"quantity": "1000 over the mean static permittivity", "methods_and_checks": [{"for": ["n = 0"], "about": "DFT in VASP at 0 K, in small ordered cells, from structures that the learned potential PET-MAD proposed. Each functional has its own relaxations. A ferroelectric cell's permittivity is that of one frozen domain. So a dopant or strain that makes it more polar can lower it here, and yet raise it at room temperature, by bringing the Curie point nearer. No such permittivity has a check against measurements. Of the checks against measurements that bear on such cells, r²SCAN+rVV10 passed 2 and missed 3, as the members' records say. Undoped SrTiO₃ is slightly ferroelectric here in r²SCAN+rVV10 and PBEsol, but not in the LDA, so a change that undoes this can raise its permittivity. The real crystal isn't polar even when cold, because of its ions' quantum motion, which is left out here."}, {"for": ["n = 1 in 4 formula units, Sr₃BaTi₄O₁₂", "n = 4 in 8 formula units, Sr₄Ba₄Ti₈O₂₄"], "about": "DFT in VASP at 0 K, in small ordered cells, from structures that the learned potential PET-MAD proposed. Each functional has its own relaxations. A ferroelectric cell's permittivity is that of one frozen domain. So a dopant or strain that makes it more polar can lower it here, and yet raise it at room temperature, by bringing the Curie point nearer. No such permittivity has a check against measurements. Of the checks against measurements that bear on such cells, r²SCAN+rVV10 passed 2 and missed 4, as the members' records say. It missed the check of changes with doping and alloying. A doped cell is one arrangement in one shape of cell, either of which can decide the sign of a change. Undoped SrTiO₃ is slightly ferroelectric here in r²SCAN+rVV10 and PBEsol, but not in the LDA, so a change that undoes this can raise its permittivity. The real crystal isn't polar even when cold, because of its ions' quantum motion, which is left out here."}], "members": [{"member": "n = 0", "note": "By formal charges, its ions' shifts give a polarisation in µC/cm² of 21.8 in r²SCAN+rVV10, 23 in PBEsol and 20.4 in the LDA. Its own record lists a doubt.", "r²SCAN+rVV10": 10.7, "PBEsol": 9.6, "LDA": 9.1}, {"member": "n = 1 in 4 formula units, Sr₃BaTi₄O₁₂", "note": "By formal charges, its ions' shifts give a polarisation in µC/cm² of 19.6 in r²SCAN+rVV10, 20.7 in PBEsol and 17.8 in the LDA. Its own record lists a doubt.", "r²SCAN+rVV10": 7.6, "PBEsol": 6.5, "LDA": 7.6}, {"member": "n = 4 in 8 formula units, Sr₄Ba₄Ti₈O₂₄", "note": "As the cell repeats, its added Ba atoms form an endless network of sites under 4 Å apart. By formal charges, its ions' shifts give a polarisation in µC/cm² of 18.5 in r²SCAN+rVV10, 19.2 in PBEsol and 14.9 in the LDA. Its own record lists a doubt.", "r²SCAN+rVV10": 7.8, "PBEsol": 7.4, "LDA": 3.7}], "agreement": {"margin": 0.3, "all methods": {"on_each_member's_sign": {"agree": 3, "disagree": 0}, "on_each_pair's_order": {"agree": 2, "disagree": 1}}, "PBEsol against r²SCAN+rVV10": {"on_each_member's_sign": {"agree": 3, "disagree": 0}, "on_each_pair's_order": {"agree": 2, "disagree": 0, "too_close_to_tell": 1}, "mean_difference": -0.867, "mean_absolute_difference_as_percent_of_the_mean_size": 10.0, "mean_absolute_difference_in_changes_between_members_as_percent_of_their_mean_size": 22.6}, "LDA against r²SCAN+rVV10": {"on_each_member's_sign": {"agree": 3, "disagree": 0}, "on_each_pair's_order": {"agree": 2, "disagree": 0, "too_close_to_tell": 1}, "mean_difference": -1.9, "mean_absolute_difference_as_percent_of_the_mean_size": 21.8, "mean_absolute_difference_in_changes_between_members_as_percent_of_their_mean_size": 132.3}}}, {"quantity": "the permittivity between fields of ±1 MV/cm normal to the film", "methods_and_checks": [{"for": ["n = 0"], "about": "DFT in VASP at 0 K, in small ordered cells, from structures that the learned potential PET-MAD proposed. Each functional has its own relaxations. Of the checks against measurements that bear on such cells, r²SCAN+rVV10 passed none and missed 1, as the members' records say."}, {"for": ["n = 1 in 4 formula units, Sr₃BaTi₄O₁₂", "n = 4 in 8 formula units, Sr₄Ba₄Ti₈O₂₄"], "about": "DFT in VASP at 0 K, in small ordered cells, from structures that the learned potential PET-MAD proposed. Each functional has its own relaxations. Of the checks against measurements that bear on such cells, r²SCAN+rVV10 passed none and missed 1, as the members' records say. A doped cell is one arrangement in one shape of cell, either of which can decide the sign of a change."}], "members": [{"member": "n = 0", "note": "Its own record lists a doubt.", "r²SCAN+rVV10": 108.0, "PBEsol": 124.0, "LDA": 98.2}, {"member": "n = 1 in 4 formula units, Sr₃BaTi₄O₁₂", "note": "Its own record lists a doubt.", "r²SCAN+rVV10": 159.0, "PBEsol": 173.0, "LDA": 141.0}, {"member": "n = 4 in 8 formula units, Sr₄Ba₄Ti₈O₂₄", "note": "As the cell repeats, its added Ba atoms form an endless network of sites under 4 Å apart. The field switches it in r²SCAN+rVV10 and PBEsol. Its own record lists a doubt.", "r²SCAN+rVV10": 239.0, "PBEsol": 248.0, "LDA": 202.0}], "agreement": {"margin": 6.1, "all methods": {"on_each_member's_sign": {"agree": 3, "disagree": 0}, "on_each_pair's_order": {"agree": 3, "disagree": 0}}, "PBEsol against r²SCAN+rVV10": {"on_each_member's_sign": {"agree": 3, "disagree": 0}, "on_each_pair's_order": {"agree": 3, "disagree": 0}, "mean_difference": 13.0, "mean_absolute_difference_as_percent_of_the_mean_size": 7.7, "mean_absolute_difference_in_changes_between_members_as_percent_of_their_mean_size": 5.3}, "LDA against r²SCAN+rVV10": {"on_each_member's_sign": {"agree": 3, "disagree": 0}, "on_each_pair's_order": {"agree": 3, "disagree": 0}, "mean_difference": -21.6, "mean_absolute_difference_as_percent_of_the_mean_size": 12.8, "mean_absolute_difference_in_changes_between_members_as_percent_of_their_mean_size": 20.8}}}, {"quantity": "the gap, in eV", "methods_and_checks": [{"for": ["n = 0"], "about": "DFT in VASP at 0 K, in small ordered cells, from structures that the learned potential PET-MAD proposed. Each functional has its own relaxations, but for the hybrids and any G₀W₀, which are on the r²SCAN+rVV10 structures. Of the checks against measurements that bear on such cells, HSE06 passed 1 and missed none, as the members' records say."}, {"for": ["n = 1 in 4 formula units, Sr₃BaTi₄O₁₂", "n = 4 in 8 formula units, Sr₄Ba₄Ti₈O₂₄"], "about": "DFT in VASP at 0 K, in small ordered cells, from structures that the learned potential PET-MAD proposed. Each functional has its own relaxations, but for the hybrids and any G₀W₀, which are on the r²SCAN+rVV10 structures. Of the checks against measurements that bear on such cells, HSE06 passed 1 and missed none, as the members' records say. A doped cell is one arrangement in one shape of cell, either of which can decide the sign of a change."}], "members": [{"member": "n = 0", "note": "Its own record lists a doubt.", "r²SCAN+rVV10": 2.59, "PBEsol": 2.23, "LDA": 2.18, "HSE06": 3.72, "dielectric-dependent hybrid": 3.72}, {"member": "n = 1 in 4 formula units, Sr₃BaTi₄O₁₂", "note": "Its own record lists a doubt.", "r²SCAN+rVV10": 2.44, "PBEsol": 2.04, "LDA": 1.98, "HSE06": 3.55, "dielectric-dependent hybrid": 3.53}, {"member": "n = 4 in 8 formula units, Sr₄Ba₄Ti₈O₂₄", "note": "As the cell repeats, its added Ba atoms form an endless network of sites under 4 Å apart. Its own record lists a doubt.", "r²SCAN+rVV10": 2.48, "PBEsol": 2.08, "LDA": 1.94, "HSE06": 3.59, "dielectric-dependent hybrid": 3.55}], "agreement": {"margin": 0.02, "all methods": {"on_each_member's_sign": {"agree": 3, "disagree": 0}, "on_each_pair's_order": {"agree": 2, "disagree": 1}}, "PBEsol against r²SCAN+rVV10": {"on_each_member's_sign": {"agree": 3, "disagree": 0}, "on_each_pair's_order": {"agree": 3, "disagree": 0}, "mean_difference": -0.387, "mean_absolute_difference_as_percent_of_the_mean_size": 15.4, "mean_absolute_difference_in_changes_between_members_as_percent_of_their_mean_size": 26.7}, "LDA against r²SCAN+rVV10": {"on_each_member's_sign": {"agree": 3, "disagree": 0}, "on_each_pair's_order": {"agree": 2, "disagree": 1}, "mean_difference": -0.47, "mean_absolute_difference_as_percent_of_the_mean_size": 18.8, "mean_absolute_difference_in_changes_between_members_as_percent_of_their_mean_size": 86.7}, "HSE06 against r²SCAN+rVV10": {"on_each_member's_sign": {"agree": 3, "disagree": 0}, "on_each_pair's_order": {"agree": 3, "disagree": 0}, "mean_difference": 1.12, "mean_absolute_difference_as_percent_of_the_mean_size": 44.6, "mean_absolute_difference_in_changes_between_members_as_percent_of_their_mean_size": 13.3}, "dielectric-dependent hybrid against r²SCAN+rVV10": {"on_each_member's_sign": {"agree": 3, "disagree": 0}, "on_each_pair's_order": {"agree": 2, "disagree": 0, "too_close_to_tell": 1}, "mean_difference": 1.1, "mean_absolute_difference_as_percent_of_the_mean_size": 43.8, "mean_absolute_difference_in_changes_between_members_as_percent_of_their_mean_size": 40.0}}}]}